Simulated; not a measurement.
{"property": "migration barrier of a dopant or an impurity", "host": "Ag", "host_structure": "fcc", "guest": "H", "defect": "interstitial H", "definition": "The highest point of the lowest path that was found on which the guest can travel without end in at least one direction, counted from the defect's lowest form (a form is a relaxed local minimum). As for diffusion in equilibrium, the path needn't pass through that form, though a guest that starts there has to get out of it first. The guest may take a host atom's site while that atom stays beside it (within 3.3 Å for the lowest form, unless the path has a lower one, and about 4.7 Å on the way). It leaves out the energy to form the defect, and any trapping at others.", "method": "Plane-wave PAW DFT in our DFT code, on the host's r²SCAN lattice, with the supercell fixed and all atoms free. Forms were relaxed from many starts and joined by climbing-image elastic bands, in r²SCAN at 420 eV, in 108 sites with 2×2×2 k-points. In all it took 17 relaxations and 13 bands in r²SCAN. r²SCAN's barrier is from single points on the deciding structures, at 520 eV with 4×4×4 k-points. It has no spin polarisation. There is no zero-point, thermal, spin–orbit or added dispersion term.", "known_errors": "r²SCAN missed 13 measured barriers of H, C, N and O in elemental metals by 0.18 eV on average (at worst 0.60 too high). No compound was checked. The search can miss a lower form or path. A second one, with other random starts and twice the effort, moved 3 of 97 barriers by over 0.1 eV. VASP, on the same structures, came within 0.02 eV of 18 r²SCAN barriers of closed-shell defects in hosts with a gap, on average, and 0.11 at worst.", "migration_barrier_eV": {"r2SCAN": 0.16}, "r2SCAN_barrier_is_for_travel": "in all three dimensions", "directions": {"about": "These are r²SCAN's as relaxed, and those by extent count from form A. Directions and planes are in the conventional cell, and stand for their equivalents, which together may span more dimensions than one path does. All but the lowest had a lighter search, and so are upper bounds.", "r2SCAN_barriers_by_extent_of_travel_eV": {"in all three dimensions": 0.2}}, "path": {"about": "Structures and energies here are r²SCAN's as relaxed, before the final single points, and energies count from form A. A letter stands for all of a form's copies by symmetry, and a hop may be taken either way. Up to five of the lowest forms are listed, with those on the path. Other atoms than those named may lie well off their sites.", "forms": {"A": {"r2SCAN_energy_eV": 0.0, "is": "H between the sites. Nearest to the guest are 6 Ag at 2.09 to 2.10 Å."}, "B": {"r2SCAN_energy_eV": 0.1, "is": "H between the sites. Nearest to the guest are 4 Ag at 1.87 to 1.88 Å."}}, "hops": [{"hop": 1, "between": ["A", "B"], "largest_moves": "H by 1.8 Å", "r2SCAN_energies_along_it_eV": [0.0, 0.07, 0.2, 0.18, 0.1], "is_the_highest": true}], "a_sequence_of_hops_that_repeats": [1, 1], "at_the_highest_saddle": "Nearest to the guest are 3 Ag at 1.81 Å."}, "r2SCAN_as_relaxed_by_sites_in_the_supercell_eV": {"108": 0.2}, "structures": {"about": "The cells are the host's r²SCAN ones. The atoms are those within 4.5 Å of the guest, in Å from it, as r²SCAN relaxed them. The saddle needn't lie beside the lowest form.", "space_group": "Fm-3m (225)", "conventional_cell_ang": [[4.104, 0.0, 0.0], [0.0, 4.104, 0.0], [0.0, 0.0, 4.104]], "supercell_ang": [[0.0, -12.311, 0.0], [-12.311, 0.0, 0.0], [0.0, 0.0, -12.311]], "lowest_form": ["H 0.00 0.00 0.00", "Ag -0.01 2.09 0.00", "Ag 2.09 -0.01 0.00", "Ag -0.01 -0.01 2.09", "Ag -0.01 -0.01 -2.10", "Ag -2.10 -0.01 0.00", "Ag -0.01 -2.10 0.00", "Ag 2.06 2.06 2.06", "Ag 2.06 2.06 -2.07", "Ag -2.07 2.06 2.06", "Ag 2.06 -2.07 2.06", "Ag -2.07 2.06 -2.07", "Ag 2.06 -2.07 -2.07", "Ag -2.07 -2.07 2.06", "Ag -2.07 -2.07 -2.07"], "highest_saddle": ["H 0.00 0.00 0.00", "Ag -0.69 1.52 -0.70", "Ag -0.69 -0.70 1.52", "Ag 1.52 -0.70 -0.69", "Ag 1.41 1.41 1.41", "Ag -2.71 -0.64 -0.64", "Ag -0.63 -0.64 -2.71", "Ag -0.63 -2.71 -0.64", "Ag -2.70 1.42 1.42", "Ag 1.43 1.42 -2.70", "Ag 1.43 -2.71 1.42", "Ag -0.64 3.48 1.42", "Ag -0.64 1.42 3.48", "Ag 1.42 3.48 -0.64", "Ag 1.42 -0.65 3.48", "Ag 3.48 1.42 -0.64", "Ag 3.48 -0.65 1.42", "Ag -2.71 1.42 -2.71", "Ag -2.71 -2.71 1.42", "Ag 1.42 -2.71 -2.71", "Ag -2.71 3.48 -0.64", "Ag -0.64 3.48 -2.71", "Ag -2.71 -0.64 3.49", "Ag -0.64 -2.71 3.49", "Ag 3.49 -0.64 -2.71", "Ag 3.49 -2.71 -0.64"]}, "warnings_in_any_run_including_those_set_aside": {"cutoff_below_recommended": "The cutoff of 420 eV is below the recommended 500 eV.", "neb_end_point": "The last end point is at least 0.102 eV higher than another geometry on the same side of the energy maximum, so the barrier from this end point is underestimated."}, "run_times": ["a stretch of the search, which is many r²SCAN relaxations and elastic bands, in our DFT code, 2 runs (109 atoms): 2,570 to 6,210 s each on 32 vCPUs (AMD EPYC).", "r²SCAN single point, at the higher cutoff and on the finer mesh, in our DFT code, 3 runs (109 atoms): 383 to 644 s each on 16 vCPUs (AMD EPYC, Intel Xeon)."]}